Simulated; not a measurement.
{"formula": "V2NiGa", "space_group": "P4/mmm", "property": "Bader charges", "method": {"name": "r²SCAN, with Bader's analysis of the density", "program": "our DFT code", "known_error": "In our tests on over 100 crystals, our DFT code's and VASP's mean charges of an element differed by 0.01 e in the median, and by about 0.3 e at most, in perchlorates, where our DFT code's match a calculation with all the electrons."}, "notes": ["A Bader charge is not an oxidation state: in a salt it's usually smaller, and in an alloy it also counts how the atoms share the space.", "Our own script averages the atoms' charges, and gives any maximum of the density on a bond between two like atoms of a non-metal or metalloid to those atoms.", "Electrons between the atoms, as in an electride, count as an atom's unless the density has a maximum there.", "The remaining notes are on the crystal's structure and ground state.", "r²SCAN can give a metal moments that are too large, or that the real one lacks, and can choose the wrong order."], "structure": {"cell": {"a": 3.545, "c": 4.069}, "sites": [["V", "2e", 0, 0.5, 0.5], ["Ni", "1a", 0, 0, 0], ["Ga", "1c", 0.5, 0.5, 0]], "relaxed_in": "r²SCAN", "starting_structure": "a calculated one from the Alexandria database"}, "values": {"mean_charges_e": {"V": 0.66, "Ni": -0.84, "Ga": -0.47}, "mean_basin_volumes_Å3": {"V": 11.1, "Ni": 14.2, "Ga": 14.7}}, "ground_state": {"method": "r²SCAN", "program": "our DFT code", "energy_above_hull_meV_per_atom": 12, "magnetic_order": "antiferromagnetic"}, "notes_on_the_results": {"notes": ["The remaining notes are on the crystal's structure and ground state.", "Another structure of this formula, one from Alexandria in space group Immm, lies 11 meV per atom below the crystal."]}, "run_times": {"this_property": ["Our DFT code, r²SCAN single point with Bader charges (8 atoms, 800 k-points, spin-polarised): 49 s on 4 vCPUs (AMD EPYC)."]}}